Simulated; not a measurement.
{"formula": "Mg4AgAu3", "space_group": "R-3m", "property": "electric field gradients and quadrupole couplings", "method": {"name": "r²SCAN", "program": "dft", "known_error": "In our tests on 74 crystals, 83 quadrupole couplings of various elements lay typically 10% from the measured ones, and within 25% four times in five, though small ones can be far off."}, "notes": ["Spin–orbit coupling is left out, which can move the gradients at and beside Au. In our tests it moved some heavy elements' by next to nothing, and Bi's in Bi₂Se₃ by over half."], "caution": "Some of these results are doubtful; see the notes after them.", "structure": {"cell": {"a": 4.632, "c": 22.748}, "sites": [["Mg", "6c", 0, 0, 0.1271], ["Mg", "6c", 0, 0, 0.3771], ["Ag", "3a", 0, 0, 0], ["Au", "3b", 0, 0, 0.5], ["Au", "6c", 0, 0, 0.2537]], "relaxed_in": "r²SCAN", "starting_structure": "a calculated one from the Alexandria database"}, "values": {"sites": null}, "ground_state": {"method": "r²SCAN", "program": "dft", "energy_above_hull_meV_per_atom": 1, "magnetic_order": "none"}, "notes_on_the_results": {"notes": ["The gradients are for atoms at rest. Vzz is the tensor's principal value of largest size, in 10²¹ V/m², and η its asymmetry. C_Q is the size of eQVzz/h, for ¹⁹⁷Au, which has spin 3/2 and Q = +547 mb (Stone, IAEA, INDC(NDS)-0833, 2021). A site's number counts its element's sites in the structure's order. None is given as a value, since a gradient at Au didn't settle.", "At Au1, Vzz = +0.83 along c (towards a neighbouring Mg) and η = 0, so ¹⁹⁷Au has C_Q = 11.0 MHz and its NQR line at 5.49 MHz. A coarser mesh of k-points changes it by 24%.", "The gradient at Au2 didn't settle, since its Vzz of about +0.02 changes by 0.10 on a coarser mesh of k-points.", "By Löwdin's projections, Au1's d orbitals hold 9.84 electrons, and dxy + dx²−y² − (dxz + dyz)/2 − dz² is 0.00, with z along the axis of Vzz. These counts move charge from anions to cations, so they compare only between sites with like neighbours, and to about 0.03 electron. A positive imbalance makes Vzz more positive, but uneven p orbitals, which aren't counted, often outweigh it.", "Vzz at other sites: Mg1 +0.21, Mg2 −0.18, Ag −0.17. Vzz at Ag is unsure, since it changes much with the k-points.", "At another element's site that isn't called unsure, a coarser mesh of k-points may change the gradient by up to a quarter, or by 0.04 × 10²¹ V/m² where it is small."]}, "run_times": {"this_property": ["r²SCAN single point with electric field gradients (8 atoms, 2,916 k-points, 800 eV cutoff): 26 s on 16 vCPUs (AMD EPYC).", "r²SCAN single point with electric field gradients (8 atoms, 1,372 k-points, 800 eV cutoff): 58 s on 4 vCPUs (AMD EPYC).", "r²SCAN single point (8 atoms, 784 k-points): 20 s on 4 vCPUs (AMD EPYC).", "Together these used 12 vCPU-minutes."]}}